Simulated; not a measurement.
{"film": "amorphous In–Zn oxide (In:Zn = 2:1)", "defect": "one added Cl", "series": "Added Cl atoms in amorphous In–Zn oxide (In:Zn = 2:1), from site to site", "method": "Plane-wave PAW DFT in our DFT code, at the one k-point (¼, ¼, ¼) and at the film's own fixed lattice. r²SCAN found the structures, with the middle of a smooth cutoff at 330 eV in the searches and then at 540 eV. HSE06, DD-PBE0 and HISS are single points at those structures, at 510 eV. DD-PBE0 has 1/ε∞ = 0.246 of exact exchange, by the film's calculated ε∞, and HISS is a double range-separated hybrid. An even number of electrons was relaxed without spin, and then tested for a lower magnetic state in r²SCAN, but not in the hybrids. \"HSE06, relaxed\" is no single point, but has each structure converged again in HSE06. At each charge DFT relaxed starting structures about the site. Where a first round of those gave a form of the wanted sort, with an even number of electrons, a learned potential proposed more. The lowest form of that sort was taken, which needn't be the lowest in the cell. Where hops were searched, it then settled, step by step, into any lower minimum that it reaches with its charge kept, either over less than 0.2 eV or, if that minimum is no hop away, by a way no higher than its lowest hop. The film wasn't annealed about it. Only the ion Cl⁻ was searched, between the film's atoms or in the place of an O that it pushes out. The first starts lay within about 3.5 Å of the chosen O, and were followed wherever they relaxed to. A formation energy has the Fermi level at the same method's conduction edge, counts Cl from ½Cl₂ at rest, and has Kumagai and Oba's correction for a charge's images. The edges are from a 2×2×2 mesh through Γ. Electrons that spread over more than a quarter of the atoms are the band's, and give no value. Atoms' charges and spins, lengths and harmonic wavenumbers are r²SCAN's, the last with all but the defect's own atoms held. A free energy adds the ideal gases, those atoms' modes and an O₂'s spin states, less the chosen O's three modes for each O of the film that those atoms include or replace, and no other change in the film's vibrations or edges. To see whether the glass itself had relaxed, each of r²SCAN's forms was undone and relaxed, which can miss a gain. A form one hop away wasn't, and may include one. It's the end of a hop that was recorded, and others may end lower. In, Ga and Zn count as bonded to O, F or N within 2.65, 2.35 and 2.5 Å, and to Cl within 0.35 more. Two anions are bonded within 2.1 Å, or 2.3 with Cl. A metal's count of O leaves out an added O₂. Its bond to O is broken or made if it passes that length by 0.15 Å on both sides. Coordinates are in Å from the middle of the defect's anions, or from the O that has most of a lone hole, as are a form's distances to the chosen site and to other forms. The film's change leaves out any atom that is added or taken out, with its bonds.", "film's_making": "The film is modelled by 8 cubic, periodic and stoichiometric cells of 168 atoms, with no surface and no hydrogen of their own. A learned potential cooled each from a melt, at 30 K/ps from 1,900 to 700 K, at no pressure. Most compositions were cooled more slowly, but those like this one then tend to crystallise. r²SCAN relaxed the cells to zero pressure, though a cube keeps a shear stress of about 1 GPa, and aged them: it put a vacancy (neutral, and +2) or a proton at each O, or a hydride beside each metal atom, relaxed, undid that and relaxed again, and kept any form that was over 0.04 eV lower with no O–O or metal–metal bond. A wider search can still find lower ones. A sputtered or ALD film isn't made so, and its structure may differ.", "known_errors": "At 30 sites of ten such defects in three compositions, r²SCAN's search was repeated with up to twice the starts and other random shakes. Of their 55 forms, 51 kept their energy within 0.05 eV. The other four differed by 0.3 to 0.5 eV (20 to 35% of r²SCAN's mean gap), two each way, so a search can miss a lower form. In cells four times as large, relaxed again in r²SCAN at the lower cutoff and with no new search, 55 formation energies moved by 0.13 eV, and 39 levels by 0.12 (root mean squares; both about 9% of that gap). Those of charged added O, of two holes and of two trapped electrons moved by up to 0.5. At the same structures, 16 r²SCAN levels differed in VASP by 0.04 eV, and 47 formation energies by 0.08 (root mean squares; 3 and 6% of that gap).", "lab_check": "No energy or level of this defect in an amorphous film was compared with a measurement, so those and their trends with composition are unchecked. In crystals, the enthalpies of making ZnCl₂, GaCl₃ and InCl₃ from their metals' oxides and Cl₂, with O₂ given off, were compared with measured ones, at 298 K and with r²SCAN's harmonic modes. HSE06's were 0.06 eV off for each Cl (a root mean square; 25% of these small enthalpies), within our bar of 0.2 eV, r²SCAN's 28%, DD-PBE0's 24% and HISS's 9%. HSE06's changes between metals were off by 12% of the measured changes, within our bar of 50%. None has dispersion, which would lower these open crystals, so errors may cancel there. HSE06's gap of amorphous InGaZnO₄ is 21% under measured ones, and DD-PBE0's and HISS's are 8 to 9% over.", "cell": {"atoms": "In48 Zn24 O96", "side_Å": 13.0, "film's_density_g/cm³": 6.48}, "site": "cell 2, site 93, an O that was chosen at random, apart from its cell's others", "cell's_gap_eV": {"r²SCAN": 0.71, "HSE06": 1.81, "DD-PBE0": 2.46, "HISS": 2.69, "HSE06, relaxed": 1.94}, "calculated_static_permittivity_in_the_correction": 14.2, "charges": [{"charge": "−1", "starting_structures": "45", "it_is": "a chloride ion", "its_anions": [{"atom": "Cl", "its_metals_(and_how_many_O_each_has)": "Zn at 2.51 Å (4 O), In at 2.63 Å (5 O), In at 2.71 Å (5 O)", "Bader_charge_e": -0.67}], "from_the_chosen_site_Å": 5.77, "film's_change": {"furthest_move": "O by 2.40 Å", "move_over_0.5_Å": "4 O and 2 Zn", "bonds_broken": "2 In–O and 2 Zn–O", "bonds_made": "2 In–O and 2 Zn–O"}, "atoms_within_3.5_Å_xyz": "Cl 0.00 0.00 0.00; Zn -0.36 2.48 0.15; In -1.60 -1.43 1.53; In 2.02 1.25 1.31; O 1.80 2.50 -0.34; O -0.76 -1.59 -2.60; O 0.34 2.44 1.99; O -1.04 -3.06 0.24; O 0.03 2.01 -2.60; Zn 2.96 -1.35 -0.73; O 2.25 -0.63 -2.38; O -1.61 0.04 2.98; In -1.34 0.43 -3.10; In 2.05 1.58 -2.22; O 0.25 -2.16 2.70; O -3.36 -0.70 0.59", "its_own_atoms'_wavenumbers_cm⁻¹": [232, 180, 102], "formation_energy_eV": {"r²SCAN": -0.59, "HSE06": -0.38, "DD-PBE0": -0.69, "HISS": -0.95, "HSE06, relaxed": -0.35}, "of_which_the_images'_correction_in_r²SCAN_eV": 0.06, "to_add_for_a_free_energy_eV": {"against": "1 bar of Cl₂"}}], "notes": ["At charge −1, this is the form into which it settled while its hops were searched, 0.18 eV under the first search's lowest in r²SCAN.", "HSE06's relaxation of the perfect film moved an atom by 0.8 Å, so its formation energies may include a change of the film's own."], "note_on_the_runs": "A run of rough relaxations has up to four, with the time of all and the steps of the longest.", "run_times": ["rough r²SCAN relaxations of a search, in our DFT code, 17 runs (168 to 169 atoms): 47 to 2,414 s each on 4 vCPUs (AMD EPYC, Intel Xeon).", "relaxations with a learned potential, and not DFT (169 atoms): 7 s on one shared H100.", "r²SCAN relaxation and single point, in our DFT code, 5 runs (168 to 169 atoms): 164 to 290 s each on 8 vCPUs (AMD EPYC, Intel Xeon).", "single points in HSE06, DD-PBE0, HISS, with the search for lower states, in our DFT code, 2 runs (169 atoms): 40 to 55 s each on one H100.", "HSE06 relaxation and single point, in our DFT code, 2 runs (169 atoms): 22 to 32 s each on one H100.", "r²SCAN force constants by finite differences, in our DFT code, 3 runs (168 to 169 atoms): 160 to 644 s each on 8 vCPUs (AMD EPYC, Intel Xeon).", "the molecule Cl₂ in each method, with its modes, in our DFT code (2 atoms): 154 s on 8 vCPUs (AMD EPYC 9755).", "single points in HSE06, DD-PBE0, HISS, with the search for lower states, in our DFT code (168 atoms): 50 s on one H200.", "HSE06 relaxation and single point, in our DFT code (168 atoms): 26 s on one H200.", "single points in r²SCAN, HSE06, DD-PBE0, HISS, with the search for lower states, in our DFT code (168 atoms): 145 s on one H200.", "single points in HSE06, with the search for lower states, in our DFT code (168 atoms): 40 s on one H200."]}